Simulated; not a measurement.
{"formula": "K2NaSnCl5", "space_group": "Cmc2_1", "property": "Mössbauer parameters", "of": {"nucleus": "119Sn"}, "method": {"name": "r²SCAN+rVV10", "program": "dft", "known_error": "In our tests its isomer shifts missed 27 measured ones by 0.12 mm/s on average, and its splittings were typically a quarter off, and too large for tin(II)."}, "notes": ["The parameters are for atoms at rest. Velocities are for the γ ray of 23.87 keV. The splitting has the sign of eQVzz, for the excited level's tabulated quadrupole moment Q of −132 mb (Stone, IAEA, INDC(NDS)-0833, 2021).", "The isomer shift is against CaSnO₃ or SnO₂, from the density at the nucleus by a straight line that is fitted to the measured shifts of 27 sites. How well it ranks similar crystals hasn't been tested.", "Spin–orbit coupling is left out, which can move the gradients at and beside Sn. In our tests it moved some heavy elements' by next to nothing, and Bi's in Bi₂Se₃ by over half.", "The remaining notes are on the crystal's structure and ground state.", "The gap of a halide in r²SCAN+rVV10 is typically 25 to 35% too narrow, by our tests."], "caution": "The crystal's structure or ground state is in some doubt; see the notes after the results.", "values": {"sites": {"Sn": {"isomer_shift_mm_per_s": 4.14, "quadrupole_splitting_mm_per_s": -0.58, "Vzz_1e21_V_per_m2": 6.79, "asymmetry": 0.43, "Vzz_axis": "along a"}}}, "structure": {"cell": {"a": 4.319, "b": 18.232, "c": 12.926}, "sites": [["K", "4a", 0, 0.1111, 0], ["K", "4a", 0, 0.1461, 0.3725], ["Na", "4a", 0, 0.2222, 0.6466], ["Sn", "4a", 0, 0.4626, 0.2193], ["Cl", "4a", 0, 0.0755, 0.6025], ["Cl", "4a", 0, 0.276, 1.0091], ["Cl", "4a", 0, 0.3284, 0.2933], ["Cl", "4a", 0, 0.3672, 0.6847], ["Cl", "4a", 0, 0.5037, 0.4192]], "relaxed_in": "r²SCAN+rVV10", "starting_structure": "a calculated one from the Alexandria database"}, "ground_state": {"method": "r²SCAN+rVV10", "program": "dft", "energy_above_hull_meV_per_atom": 75, "magnetic_order": "none"}, "notes_on_the_results": {"notes": ["By Löwdin's projections, Sn's valence shell holds 1.92 s and 1.38 p electrons, of which the p orbital along the axis of Vzz holds 0.42 electrons, and the two across it 0.48 each on average. These counts move charge from anions to cations, so they compare only between sites with like neighbours, and to about 0.03 electron. In our tests an imbalance of under 0.2 electron followed the gradient poorly. In a few test crystals an s electron was worth about +3.6 mm/s of shift, and a p electron −0.4.", "The remaining notes are on the crystal's structure and ground state.", "The crystal's relaxation moved far from the starting structure."]}, "run_times": {"this_property": ["r²SCAN+rVV10 single point with electric field gradients (18 atoms, 80 k-points): 17 s on 16 vCPUs (Intel Xeon).", "r²SCAN+rVV10 single point (18 atoms, 80 k-points): 22 s on 16 vCPUs (Intel Xeon).", "Together these used 10 vCPU-minutes."]}}